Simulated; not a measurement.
{"formula": "Ba6S5F", "space_group": "C2/m", "property": "electric field gradients and quadrupole couplings", "method": {"name": "r²SCAN+rVV10", "program": "dft", "known_error": "In our tests on 74 crystals, 83 quadrupole couplings of various elements lay typically 10% from the measured ones, and within 25% four times in five, though small ones can be far off."}, "notes": ["The gradients are for atoms at rest. Vzz is the tensor's principal value of largest size. A coupling is the size of eQVzz/h, for the isotope's tabulated quadrupole moment Q (Stone, IAEA, INDC(NDS)-0833, 2021). A site's number counts its element's sites in the structure's order."], "caution": "Some of these results are doubtful; see the notes after them.", "values": {"sites": {"Ba1": {"Vzz_1e21_V_per_m2": 11.1, "asymmetry": 0.05, "isotope": "137Ba", "quadrupole_coupling_size_MHz": 63.6, "highest_NQR_line_MHz": 31.8}, "Ba2": {"Vzz_1e21_V_per_m2": 11.1, "asymmetry": 0.03, "isotope": "137Ba", "quadrupole_coupling_size_MHz": 63.1, "highest_NQR_line_MHz": 31.6}, "S1": {"Vzz_1e21_V_per_m2": -1.04, "asymmetry": 0.54, "Vzz_axis": "along b", "isotope": "33S", "quadrupole_coupling_size_MHz": 1.75, "highest_NQR_line_MHz": 0.915}, "S2": {"Vzz_1e21_V_per_m2": -0.63, "asymmetry": 0.31, "Vzz_axis": "at 30° to its shortest bond (to Ba)", "isotope": "33S", "quadrupole_coupling_size_MHz": 1.05, "highest_NQR_line_MHz": 0.533}, "S3": {"Vzz_1e21_V_per_m2": -0.62, "asymmetry": 0.0, "Vzz_axis": "at 55° to its shortest bond (to Ba)", "isotope": "33S", "quadrupole_coupling_size_MHz": 1.05, "highest_NQR_line_MHz": 0.523}, "F": {"Vzz_1e21_V_per_m2": 0.08, "asymmetry": 0.01}}}, "structure": {"cell": {"a": 7.675, "b": 13.299, "c": 7.686, "beta": 109.51}, "sites": [["Ba", "4i", 0.2539, 0, 0.7484], ["Ba", "8j", 0.2469, 0.3356, 0.7478], ["S", "2a", 0, 0, 0], ["S", "4g", 0, 0.3308, 0], ["S", "4h", 0, 0.1663, 0.5], ["F", "2d", 0, 0.5, 0.5]], "relaxed_in": "r²SCAN+rVV10", "starting_structure": "a calculated one from the Alexandria database"}, "ground_state": {"method": "r²SCAN+rVV10", "program": "dft", "energy_above_hull_meV_per_atom": 53, "magnetic_order": "none"}, "notes_on_the_results": {"notes": ["By Löwdin's projections, S1's p orbital along the axis of Vzz holds 1.61 electrons, and the two across it 1.59 each on average; S2's p orbital along the axis of Vzz holds 1.60 electrons, and the two across it 1.60 each on average; S3's p orbital along the axis of Vzz holds 1.61 electrons, and the two across it 1.60 each on average. These counts move charge from anions to cations, so they compare only between sites with like neighbours, and to about 0.03 electron. In our tests an imbalance of under 0.2 electron followed the gradient poorly.", "At Ba1, Ba2 and F, a coarser mesh of k-points may change the gradient by up to a quarter, or by 0.04 × 10²¹ V/m² where it is small.", "The remaining notes are on the crystal's structure and ground state.", "The ground state's Fermi level lies about 0.6 eV above a gap of about 2.5 eV, with 1 electron between them for every 12 atoms."]}, "run_times": {"this_property": ["r²SCAN+rVV10 single point with electric field gradients, 2 runs (12 atoms): 16 s (294 k-points) and 22 s (525 k-points) on 16 vCPUs (AMD EPYC).", "r²SCAN+rVV10 single point (12 atoms, 294 k-points): 25 s on 16 vCPUs (AMD EPYC).", "Together these used 17 vCPU-minutes."]}}